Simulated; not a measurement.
{"material": "Ru₂Si on GaP(110)", "family": "semiconductors under one contact", "design": {"semiconductor": "GaP", "face": "(110)", "contact": "Ru2Si"}, "name": "Ru₂Si on GaP(110)", "semiconductor": "GaP", "semiconductor_face": "(110)", "contact": "Ru2Si", "contact_structure": "Co₂Si type", "contact_space_group": "Pnma", "spin": "none, so any magnetic order is left out", "terminating_element": null, "segregated_element": null, "method": "Periodic cells of alternating semiconductor and contact, each with two interfaces and its own orientation of the contact, which takes the strain. The learned potential PET-MAD chose each cell's endings and arrangement. Our DFT code then relaxed all but the semiconductor's middle in r²SCAN (PAW, 480 eV). A barrier joins r²SCAN's Fermi level to the bulk's HSE06 band edges through the electrostatic potential in that middle, with spin–orbit coupling in the valence edge. It and the interface energy are means of the cell's two interfaces. The interface energy is against the bulk semiconductor and the strained contact, whose strain energy is the learned potential's, at the chemical potentials given, which are in the middle of any range that is left free, and against the pure element for any added atoms. That with no reservoir has each cell at the potentials that favour it least, of those that the two crystals allow. A relaxation has settled once its forces are under 0.12 eV/Å and the next step promises under 0.03 eV, or once they are under 0.35 eV/Å and two steps have gained under 0.03 eV.", "check_against_measurements": {"summary": "The calculated electron barriers were compared with 84 published values, for cleanly laid metals and a few silicides on 16 semiconductors, and their difference between two semiconductors under one contact was 0.42 eV off (root mean square), or 0.38 eV without two partly finished cases. Diamond, SiC, GaN and ZnO were then set aside, as their barriers had been 0.6 to 1.2 eV off in separate checks of changing the contact, and on the other eleven it was 0.30 eV off, against 0.58 eV for predicting none, with barriers that were 0.16 eV too low on average, and nearly 0.4 eV on ZnS, ZnTe and CdTe. The difference between two contacts on one III–V crystal was worse than predicting none, and so was that between two nitrides or other such compounds on Si or Ge. On Ge, counting a later comparison, six of the seven contacts that were calculated under 0.35 eV measure 0.49 to 0.60. The ordered alloys, InAs, GaSb, AlSb, AlP, BP, BAs, BeTe, CdSe, the polar faces of CdS, compound contacts on any of these but Si and Ge, hole barriers, interface energies and the effect of changing the face are unchecked.", "properties": {"electron barrier": {"bar": "missed, with an error in a change of 0.42 eV, against a bar of 0.40 and 1.50 for predicting no change, once two partly finished cases are counted", "least_change_taken_as_resolved": "0.45 eV"}}, "failed": {"a barrier's change between two contacts on one III–V crystal": "an error in a change of 0.22 eV, against a bar of 0.40 and 0.17 for predicting no change", "a barrier's change between two nitrides or other such compounds on Si or Ge": "an error in a change of 0.36 eV, against a bar of 0.40 and 0.26 for predicting no change"}}, "notes": ["every interface is clean and at 0 K; the search lets the outer 3 to 4 Å of each crystal mix, which for a reactive metal can take up most or all of the contact, as that may be only 11 Å thick", "the search is short and can miss the lowest arrangement, and the barriers have no image lowering or band bending", "the k-mesh is shifted to leave out the zone's centre, so states at a band's very edge aren't sampled; a negative barrier means that the Fermi level lies in the band, and its size is rough", "VASP supplied the band edges' small steps from the k-mesh to the true extrema, and the spin–orbit shift"], "caution": "Some of these results are doubtful; see the notes after them.", "electron_barrier_eV": 1.36, "hole_barrier_eV": 0.88, "hse06_band_gap_eV": 2.23, "interface_energy_J_per_m2": 0.78, "interface_energy_with_no_reservoir_J_per_m2": 0.81, "values_are": "means over the cells", "cells_without_a_result": 0, "barrier_standard_error_eV": 0.15, "barrier_standard_error_is": "from these cells' scatter", "chemical_potentials_against_the_elements_eV": {"Ga": -0.53, "P": -0.53, "Ru": -0.3, "Si": -0.6}, "cells": [{"contact_face": "(001)", "contact_strains_percent": [3.6, -3.8], "area_angstrom2": 42.0, "formula": "Ga28P28Ru40Si20", "electron_barrier_eV": 1.21, "hole_barrier_eV": 1.03, "interface_energy_J_per_m2": 0.57, "rough_electron_barriers_at_the_semiconductors_upper_and_lower_faces_from_the_field_in_its_middle_eV": [1.26, 1.15], "k_mesh": [4, 4, 1], "largest_force_eV_per_angstrom": 0.148, "relaxation_settled": true, "thickest_mixed_layer_angstrom": 0.3, "contact_atoms": 60, "contact_atoms_over_3.6_angstrom_from_the_semiconductors": 40, "structure_from_the_learned_potential": {"lattice_angstrom": [[3.854, 5.45, 0.0], [-3.854, 5.45, 0.0], [-0.028, 0.831, 44.941]], "species": ["Ru", "Ru", "Si", "Si", "Ru", "Ru", "Ru", "Ru", "Si", "Si", "Ru", "Ru", "Ga", "Ga", "P", "P", "P", "P", "Ga", "Ga", "P", "P", "Ga", "Ga", "Ga", "Ga", "P", "P", "Ga", "P", "Ga", "P", "Ga", "P", "Ga", "P", "Ga", "P", "Ga", "P", "Ga", "P", "Ga", "P", "Ga", "P", "Ga", "P", "Ga", "P", "Ga", "P", "Ga", "P", "Ga", "P", "P", "P", "Ga", "Ga", "Ga", "Ga", "P", "P", "P", "P", "Ru", "Ru", "Ga", "Ga", "Ru", "Ru", "Si", "Si", "Ru", "Ru", "Si", "Si", "Ru", "Ru", "Ru", "Ru", "Si", "Si", "Ru", "Ru", "Ru", "Ru", "Si", "Si", "Ru", "Ru", "Ru", "Ru", "Si", "Si", "Ru", "Ru", "Ru", "Ru", "Si", "Si", "Ru", "Ru", "Ru", "Ru", "Si", "Si", "Ru", "Ru", "Ru", "Ru", "Si", "Si", "Ru", "Ru"], "cartesian_positions_angstrom": [[-2.056, 7.686, -17.488], [2.09, 7.687, -17.492], [0.016, 0.706, -16.932], [0.017, 6.712, -16.593], [0.017, 4.33, -16.77], [0.016, 9.261, -16.502], [-1.982, 5.68, -15.334], [2.013, 5.684, -15.332], [1.987, 3.374, -15.285], [-1.956, 3.371, -15.286], [0.017, 2.258, -15.072], [0.017, 7.454, -14.344], [0.013, 4.789, -13.942], [0.014, 10.167, -13.863], [2.179, 7.135, -13.562], [-2.146, 7.133, -13.564], [0.012, 4.144, -11.616], [0.011, 9.511, -11.579], [1.983, 8.19, -11.443], [-1.961, 8.188, -11.443], [1.945, 6.795, -9.588], [-1.926, 6.794, -9.589], [0.01, 5.466, -9.661], [0.01, 10.89, -9.641], [-1.924, 8.181, -7.678], [1.938, 8.182, -7.677], [0.007, 4.096, -7.726], [0.006, 9.531, -7.71], [0.004, -0.002, -5.778], [-1.925, 6.807, -5.772], [0.004, 5.45, -5.782], [1.932, 6.807, -5.772], [1.927, 2.725, -3.854], [0.0, 9.538, -3.854], [-1.927, 2.725, -3.854], [0.0, 4.088, -3.854], [0.0, 0.0, -1.927], [-1.927, 6.812, -1.927], [0.0, 5.45, -1.927], [1.927, 6.812, -1.927], [-1.927, 8.175, 0.0], [0.0, 9.538, 0.0], [-1.927, 2.725, 0.0], [0.0, 4.088, 0.0], [0.0, 0.0, 1.927], [-1.927, 6.812, 1.927], [0.0, 5.45, 1.927], [1.927, 6.812, 1.927], [1.927, 2.725, 3.854], [0.0, 9.538, 3.854], [-1.927, 2.725, 3.854], [0.0, 4.088, 3.854], [-0.007, 0.01, 5.75], [-1.93, 6.813, 5.806], [0.001, 5.46, 5.75], [1.923, 6.83, 5.821], [-0.029, 9.544, 7.659], [0.016, 4.092, 7.657], [1.92, 8.215, 7.761], [-1.932, 8.147, 7.77], [-0.041, 10.973, 9.515], [0.025, 5.519, 9.514], [-1.933, 6.847, 9.813], [1.918, 6.977, 9.86], [0.095, 3.844, 11.215], [-0.116, 9.299, 11.218], [1.917, 8.374, 11.894], [-1.936, 7.998, 11.911], [1.918, 5.784, 12.183], [-1.945, 5.488, 12.186], [0.092, 4.467, 13.44], [-0.118, 9.902, 13.451], [0.036, 2.0, 13.488], [-0.067, 7.436, 13.511], [1.917, 6.632, 14.458], [-1.949, 6.42, 14.478], [-1.94, 4.031, 14.884], [1.915, 4.236, 15.064], [0.027, 2.793, 15.719], [-0.054, 8.235, 15.742], [-0.037, 10.944, 16.247], [0.004, 5.49, 16.241], [-1.937, 6.779, 16.952], [1.907, 6.792, 16.985], [-1.946, 3.796, 17.365], [1.914, 3.781, 17.446], [-0.009, 1.984, 18.276], [-0.021, 7.39, 18.324], [-0.002, 9.892, 18.624], [-0.028, 4.501, 18.593], [-1.971, 5.745, 19.387], [1.941, 5.739, 19.398], [-1.921, 3.012, 19.971], [1.887, 3.004, 20.02], [-0.016, 1.668, 20.712], [-0.015, 7.26, 20.82], [-0.013, 10.119, 21.123], [-0.011, 4.772, 21.044], [-1.953, 6.477, 22.01], [1.926, 6.53, 22.007], [-1.924, 4.013, 22.313], [1.907, 4.085, 22.348], [0.01, 2.765, 23.041], [-0.026, 8.21, 23.154], [-0.016, 10.957, 23.747], [-0.009, 5.472, 23.665], [-1.908, 6.782, 24.455], [1.883, 6.777, 24.464], [-1.952, 3.772, 24.767], [1.926, 3.777, 24.792], [-0.012, 2.124, 25.615], [-0.014, 7.26, 25.891], [-0.008, 9.657, 26.079], [-0.019, 4.553, 25.932], [-2.115, 5.753, 26.746], [2.09, 5.754, 26.754]]}, "structure_relaxed_in_r2scan": {"lattice_angstrom": [[3.854, 5.45, 0.0], [-3.854, 5.45, 0.0], [0.001, 0.612, 45.06]], "species": ["Ru", "Ru", "Si", "Si", "Ru", "Ru", "Ru", "Ru", "Si", "Si", "Ru", "Ru", "Ga", "Ga", "P", "P", "P", "P", "Ga", "Ga", "P", "P", "Ga", "Ga", "Ga", "Ga", "P", "P", "Ga", "P", "Ga", "P", "Ga", "P", "Ga", "P", "Ga", "P", "Ga", "P", "Ga", "P", "Ga", "P", "Ga", "P", "Ga", "P", "Ga", "P", "Ga", "P", "Ga", "P", "Ga", "P", "P", "P", "Ga", "Ga", "Ga", "Ga", "P", "P", "P", "P", "Ru", "Ru", "Ga", "Ga", "Ru", "Ru", "Si", "Si", "Ru", "Ru", "Si", "Si", "Ru", "Ru", "Ru", "Ru", "Si", "Si", "Ru", "Ru", "Ru", "Ru", "Si", "Si", "Ru", "Ru", "Ru", "Ru", "Si", "Si", "Ru", "Ru", "Ru", "Ru", "Si", "Si", "Ru", "Ru", "Ru", "Ru", "Si", "Si", "Ru", "Ru", "Ru", "Ru", "Si", "Si", "Ru", "Ru"], "cartesian_positions_angstrom": [[-1.918, 7.654, -17.535], [1.916, 7.655, -17.535], [-0.001, 0.844, -16.952], [-0.0, 6.273, -16.963], [-0.001, 3.999, -16.635], [-0.001, 9.477, -16.605], [-1.913, 5.626, -15.324], [1.912, 5.626, -15.323], [1.916, 3.354, -15.39], [-1.917, 3.354, -15.39], [-0.001, 2.025, -14.835], [-0.001, 7.499, -14.878], [-0.001, 4.647, -13.944], [-0.0, 10.14, -13.943], [1.91, 7.153, -13.594], [-1.911, 7.153, -13.594], [-0.0, 4.087, -11.608], [-0.0, 9.561, -11.611], [1.918, 8.183, -11.452], [-1.919, 8.183, -11.452], [1.923, 6.797, -9.589], [-1.923, 6.796, -9.59], [-0.0, 5.445, -9.668], [-0.0, 10.904, -9.667], [-1.923, 8.176, -7.684], [1.922, 8.176, -7.684], [0.0, 4.088, -7.729], [-0.0, 9.549, -7.727], [0.0, -0.004, -5.784], [-1.924, 6.811, -5.772], [-0.0, 5.439, -5.787], [1.923, 6.81, -5.772], [1.927, 2.725, -3.854], [0.0, 9.538, -3.854], [-1.927, 2.725, -3.854], [0.0, 4.088, -3.854], [0.0, 0.0, -1.927], [-1.927, 6.812, -1.927], [0.0, 5.45, -1.927], [1.927, 6.812, -1.927], [-1.927, 8.175, 0.0], [0.0, 9.538, 0.0], [-1.927, 2.725, 0.0], [0.0, 4.088, 0.0], [0.0, 0.0, 1.927], [-1.927, 6.812, 1.927], [0.0, 5.45, 1.927], [1.927, 6.812, 1.927], [1.927, 2.725, 3.854], [0.0, 9.538, 3.854], [-1.927, 2.725, 3.854], [0.0, 4.088, 3.854], [-0.005, 0.017, 5.749], [-1.927, 6.825, 5.812], [0.004, 5.466, 5.75], [1.926, 6.838, 5.815], [-0.015, 9.552, 7.648], [0.014, 4.1, 7.648], [1.926, 8.209, 7.773], [-1.927, 8.164, 7.783], [-0.028, 10.944, 9.519], [0.027, 5.491, 9.52], [-1.927, 6.838, 9.81], [1.926, 6.927, 9.819], [0.062, 3.828, 11.226], [-0.063, 9.283, 11.226], [1.924, 8.209, 11.919], [-1.926, 8.015, 11.939], [1.926, 5.615, 12.187], [-1.926, 5.463, 12.195], [0.043, 4.388, 13.483], [-0.044, 9.841, 13.483], [0.007, 1.934, 13.515], [-0.008, 7.386, 13.518], [1.927, 6.464, 14.472], [-1.927, 6.402, 14.466], [-1.928, 4.066, 14.998], [1.927, 4.121, 15.059], [-0.001, 2.702, 15.753], [-0.0, 8.154, 15.753], [-0.001, 10.846, 16.273], [-0.0, 5.394, 16.267], [-1.928, 6.692, 16.992], [1.927, 6.693, 16.993], [-1.928, 3.683, 17.429], [1.926, 3.674, 17.441], [-0.001, 1.868, 18.301], [-0.001, 7.307, 18.298], [0.001, 9.804, 18.65], [-0.002, 4.372, 18.641], [-1.93, 5.613, 19.425], [1.929, 5.614, 19.422], [-1.93, 2.873, 20.017], [1.928, 2.875, 20.024], [-0.0, 1.652, 20.822], [-0.0, 7.094, 20.817], [-0.0, 10.086, 21.131], [-0.001, 4.629, 21.124], [-1.928, 6.403, 22.043], [1.927, 6.402, 22.041], [-1.927, 3.952, 22.352], [1.926, 3.951, 22.355], [-0.001, 2.708, 23.14], [-0.0, 8.157, 23.134], [-0.0, 10.87, 23.746], [-0.001, 5.415, 23.735], [-1.929, 6.675, 24.512], [1.928, 6.678, 24.508], [-1.931, 3.684, 24.877], [1.93, 3.682, 24.876], [-0.001, 1.926, 25.746], [0.0, 7.337, 25.74], [-0.0, 9.751, 26.088], [-0.0, 4.352, 26.058], [-1.943, 5.624, 26.839], [1.943, 5.623, 26.836]]}}, {"contact_face": "(001)", "contact_strains_percent": [3.6, -3.8], "area_angstrom2": 63.0, "formula": "Ga39P40Ru48Si24", "electron_barrier_eV": 1.51, "hole_barrier_eV": 0.73, "interface_energy_J_per_m2": 0.99, "rough_electron_barriers_at_the_semiconductors_upper_and_lower_faces_from_the_field_in_its_middle_eV": [1.56, 1.45], "k_mesh": [4, 4, 1], "largest_force_eV_per_angstrom": 0.075, "relaxation_settled": true, "thickest_mixed_layer_angstrom": 2.5, "contact_atoms": 72, "contact_atoms_over_3.6_angstrom_from_the_semiconductors": 40, "structure_from_the_learned_potential": {"lattice_angstrom": [[3.854, 5.45, 0.0], [-7.707, 5.45, 0.0], [0.18, -3.195, 39.914]], "species": ["Ru", "Ru", "Ru", "Si", "Si", "Si", "Ru", "Ru", "Ru", "P", "Si", "Ru", "Ru", "Si", "Si", "Ru", "P", "Ga", "Ru", "Ga", "Ru", "P", "P", "Ga", "P", "Ga", "P", "Ga", "P", "Ga", "Ga", "Ga", "P", "Ga", "P", "P", "Ga", "P", "Ga", "P", "Ga", "P", "Ga", "P", "Ga", "P", "Ga", "P", "Ga", "P", "Ga", "P", "Ga", "P", "Ga", "P", "Ga", "P", "Ga", "P", "Ga", "P", "Ga", "P", "Ga", "P", "Ga", "P", "Ga", "P", "Ga", "P", "Ga", "P", "Ga", "P", "Ga", "P", "P", "P", "P", "Ga", "Ga", "Ga", "Ga", "P", "Ga", "P", "Ga", "P", "Ga", "Ru", "P", "P", "Ru", "Ga", "Ga", "Ru", "Ru", "P", "Si", "Ru", "Si", "Ru", "Si", "Ru", "Ru", "Ru", "Ru", "Si", "Si", "Si", "Ru", "Ru", "Ru", "Ru", "Ru", "Ru", "Si", "Si", "Si", "Ru", "Ru", "Ru", "Ru", "Ru", "Ru", "Si", "Si", "Si", "Ru", "Ru", "Ru", "Ru", "Ru", "Ru", "Si", "Si", "Si", "Ru", "Ru", "Ru", "Ru", "Ru", "Ru", "Si", "Si", "Si", "Ru", "Ru", "Ru"], "cartesian_positions_angstrom": [[-1.902, 6.284, -16.014], [-0.652, 2.957, -15.975], [-3.327, 10.107, -15.784], [2.557, 6.241, -15.368], [-2.761, 4.108, -15.344], [-3.528, 7.71, -15.128], [0.454, 5.173, -14.734], [-1.137, 8.693, -14.658], [-5.938, 7.281, -14.49], [2.492, 3.996, -14.457], [-1.189, 6.572, -13.814], [-2.358, 2.283, -13.743], [-3.614, 5.671, -13.665], [-5.961, 5.043, -13.66], [-0.083, 2.948, -13.62], [3.409, 5.692, -13.145], [1.118, 5.783, -12.548], [-4.129, 3.286, -12.235], [-0.915, 4.746, -12.254], [-5.053, 7.45, -12.037], [-2.32, 7.492, -11.91], [-3.689, 9.409, -11.626], [-3.016, 5.304, -11.445], [-1.363, 2.488, -11.341], [-5.801, 6.784, -9.779], [-0.218, 5.442, -9.82], [-1.924, 7.078, -9.591], [-3.804, 10.756, -9.656], [1.917, 6.642, -9.536], [-3.806, 5.667, -9.272], [-5.802, 8.184, -7.819], [-1.891, 2.669, -7.691], [-0.02, 4.09, -7.813], [-1.906, 8.287, -7.627], [-3.87, 9.533, -7.659], [-3.79, 4.082, -7.604], [-3.84, 5.491, -5.736], [-1.903, 6.819, -5.775], [-7.71, 5.465, -5.766], [-5.787, 6.835, -5.829], [-0.002, 5.414, -5.828], [-1.936, 1.343, -5.754], [-1.927, 8.175, -3.854], [-3.854, 4.088, -3.854], [-5.781, 8.175, -3.854], [-3.854, 9.538, -3.854], [-1.927, 2.725, -3.854], [0.0, 4.088, -3.854], [-3.854, 5.45, -1.927], [-1.927, 6.812, -1.927], [-7.708, 5.45, -1.927], [-5.781, 6.812, -1.927], [0.0, 5.45, -1.927], [-1.927, 1.362, -1.927], [-1.927, 8.175, 0.0], [-3.854, 4.088, 0.0], [-5.781, 8.175, 0.0], [-3.854, 9.538, 0.0], [-1.927, 2.725, 0.0], [0.0, 4.088, 0.0], [-3.854, 5.45, 1.927], [-1.927, 6.812, 1.927], [-7.708, 5.45, 1.927], [-5.781, 6.812, 1.927], [0.0, 5.45, 1.927], [-1.927, 1.362, 1.927], [-1.927, 8.175, 3.854], [-3.854, 4.088, 3.854], [-5.781, 8.175, 3.854], [-3.854, 9.538, 3.854], [-1.927, 2.725, 3.854], [0.0, 4.088, 3.854], [-3.886, 5.446, 5.793], [-1.942, 6.781, 5.739], [-7.701, 5.467, 5.768], [-5.779, 6.837, 5.816], [0.01, 5.433, 5.81], [-1.928, 1.357, 5.759], [-3.907, 4.069, 7.699], [0.027, 4.042, 7.741], [-3.853, 9.578, 7.706], [-1.967, 2.768, 7.642], [-1.953, 8.15, 7.644], [-5.725, 8.168, 7.806], [-0.019, 0.293, 9.405], [-2.025, 6.64, 9.437], [0.016, 5.458, 9.642], [1.806, 7.013, 9.645], [-3.846, 5.088, 9.874], [-5.62, 6.838, 9.8], [-1.168, 7.778, 11.208], [-2.596, 3.159, 11.458], [-0.036, 3.613, 11.498], [-7.033, 5.383, 11.622], [-6.061, 7.447, 12.105], [-3.753, 8.446, 12.295], [-1.429, 1.224, 12.461], [0.064, 5.815, 12.522], [-5.257, 4.347, 12.583], [-2.162, 5.09, 12.635], [0.208, 8.05, 13.619], [-0.786, 3.419, 13.709], [1.566, 4.39, 13.74], [-2.12, 7.152, 13.768], [-4.688, 6.318, 13.83], [-3.616, 10.97, 13.884], [-3.225, 4.696, 14.69], [-4.595, 8.426, 14.724], [1.605, 6.542, 14.876], [-2.35, 9.252, 15.083], [-0.922, 5.541, 15.168], [0.058, 1.855, 15.4], [0.813, 4.088, 15.996], [-0.509, 7.912, 15.962], [-5.597, 5.973, 15.971], [-2.995, 6.9, 16.449], [3.379, 5.09, 16.54], [-1.753, 3.25, 16.56], [-3.602, 4.675, 17.218], [-4.843, 8.27, 17.212], [1.522, 6.461, 17.352], [-2.102, 9.278, 17.661], [0.549, 2.007, 17.719], [-0.78, 5.666, 17.617], [0.259, 8.133, 18.578], [-4.828, 6.245, 18.525], [1.611, 4.392, 18.607], [-2.041, 7.231, 18.901], [-7.204, 5.409, 18.894], [-0.773, 3.637, 18.865], [-2.626, 5.012, 19.674], [-3.888, 8.58, 19.642], [-1.345, 1.403, 19.632], [-5.222, 4.153, 20.275], [1.276, 2.173, 20.303], [-0.075, 5.933, 20.206], [-3.425, 2.722, 21.082], [-4.452, 6.366, 20.974], [1.609, 4.418, 21.09], [-2.207, 7.185, 21.438], [-3.743, 10.733, 21.279], [-0.977, 3.554, 21.345], [-3.335, 4.73, 22.33], [-4.582, 8.405, 22.248], [1.702, 6.528, 22.19], [-2.3, 9.214, 22.696], [0.183, 1.899, 22.582], [-1.021, 5.57, 22.698], [-0.51, 7.814, 23.555], [-5.649, 6.014, 23.208], [0.806, 4.146, 23.433]]}, "structure_relaxed_in_r2scan": {"lattice_angstrom": [[3.854, 5.45, 0.0], [-7.707, 5.45, 0.0], [0.218, -3.193, 39.944]], "species": ["Ru", "Ru", "Ru", "Si", "Si", "Si", "Ru", "Ru", "Ru", "P", "Si", "Ru", "Ru", "Si", "Si", "Ru", "P", "Ga", "Ru", "Ga", "Ru", "P", "P", "Ga", "P", "Ga", "P", "Ga", "P", "Ga", "Ga", "Ga", "P", "Ga", "P", "P", "Ga", "P", "Ga", "P", "Ga", "P", "Ga", "P", "Ga", "P", "Ga", "P", "Ga", "P", "Ga", "P", "Ga", "P", "Ga", "P", "Ga", "P", "Ga", "P", "Ga", "P", "Ga", "P", "Ga", "P", "Ga", "P", "Ga", "P", "Ga", "P", "Ga", "P", "Ga", "P", "Ga", "P", "P", "P", "P", "Ga", "Ga", "Ga", "Ga", "P", "Ga", "P", "Ga", "P", "Ga", "Ru", "P", "P", "Ru", "Ga", "Ga", "Ru", "Ru", "P", "Si", "Ru", "Si", "Ru", "Si", "Ru", "Ru", "Ru", "Ru", "Si", "Si", "Si", "Ru", "Ru", "Ru", "Ru", "Ru", "Ru", "Si", "Si", "Si", "Ru", "Ru", "Ru", "Ru", "Ru", "Ru", "Si", "Si", "Si", "Ru", "Ru", "Ru", "Ru", "Ru", "Ru", "Si", "Si", "Si", "Ru", "Ru", "Ru", "Ru", "Ru", "Ru", "Si", "Si", "Si", "Ru", "Ru", "Ru"], "cartesian_positions_angstrom": [[-1.948, 6.285, -16.049], [-0.69, 2.939, -15.994], [-3.368, 10.101, -15.818], [2.512, 6.237, -15.373], [-2.81, 4.077, -15.41], [-3.577, 7.691, -15.13], [0.421, 5.193, -14.757], [-1.167, 8.676, -14.718], [-5.938, 7.266, -14.46], [2.453, 4.006, -14.454], [-1.256, 6.56, -13.823], [-2.419, 2.293, -13.739], [-3.595, 5.601, -13.69], [-5.992, 5.02, -13.707], [-0.103, 2.97, -13.656], [3.399, 5.72, -13.148], [1.106, 5.756, -12.561], [-4.252, 3.3, -12.291], [-0.933, 4.732, -12.274], [-5.076, 7.495, -12.03], [-2.407, 7.431, -11.909], [-3.658, 9.454, -11.618], [-3.028, 5.242, -11.43], [-1.345, 2.432, -11.399], [-5.757, 6.797, -9.761], [-0.171, 5.416, -9.843], [-1.881, 7.032, -9.581], [-3.767, 10.774, -9.643], [1.943, 6.655, -9.546], [-3.78, 5.662, -9.24], [-5.788, 8.192, -7.805], [-1.874, 2.675, -7.687], [-0.007, 4.096, -7.811], [-1.9, 8.271, -7.635], [-3.848, 9.54, -7.658], [-3.785, 4.067, -7.586], [-3.835, 5.486, -5.73], [-1.899, 6.82, -5.779], [-7.703, 5.465, -5.759], [-5.778, 6.836, -5.827], [0.004, 5.422, -5.823], [-1.925, 1.348, -5.757], [-1.927, 8.175, -3.854], [-3.854, 4.088, -3.854], [-5.781, 8.175, -3.854], [-3.854, 9.538, -3.854], [-1.927, 2.725, -3.854], [0.0, 4.088, -3.854], [-3.854, 5.45, -1.927], [-1.927, 6.812, -1.927], [-7.708, 5.45, -1.927], [-5.781, 6.812, -1.927], [0.0, 5.45, -1.927], [-1.927, 1.362, -1.927], [-1.927, 8.175, 0.0], [-3.854, 4.088, 0.0], [-5.781, 8.175, 0.0], [-3.854, 9.538, 0.0], [-1.927, 2.725, 0.0], [0.0, 4.088, 0.0], [-3.854, 5.45, 1.927], [-1.927, 6.812, 1.927], [-7.708, 5.45, 1.927], [-5.781, 6.812, 1.927], [0.0, 5.45, 1.927], [-1.927, 1.362, 1.927], [-1.927, 8.175, 3.854], [-3.854, 4.088, 3.854], [-5.781, 8.175, 3.854], [-3.854, 9.538, 3.854], [-1.927, 2.725, 3.854], [0.0, 4.088, 3.854], [-3.875, 5.457, 5.78], [-1.929, 6.789, 5.744], [-7.698, 5.466, 5.761], [-5.776, 6.838, 5.814], [0.019, 5.436, 5.808], [-1.92, 1.366, 5.772], [-3.89, 4.098, 7.692], [0.042, 4.048, 7.749], [-3.854, 9.57, 7.686], [-1.958, 2.788, 7.642], [-1.936, 8.173, 7.631], [-5.721, 8.158, 7.8], [-0.014, 0.273, 9.399], [-2.015, 6.654, 9.418], [0.036, 5.474, 9.645], [1.82, 7.021, 9.636], [-3.825, 5.083, 9.889], [-5.609, 6.797, 9.761], [-1.172, 7.815, 11.177], [-2.6, 3.137, 11.489], [-0.01, 3.58, 11.508], [-7.06, 5.3, 11.625], [-6.135, 7.376, 12.078], [-3.802, 8.353, 12.266], [-1.366, 1.22, 12.427], [0.083, 5.801, 12.409], [-5.279, 4.307, 12.634], [-2.149, 5.094, 12.63], [0.175, 8.024, 13.639], [-0.778, 3.438, 13.707], [1.543, 4.44, 13.773], [-2.116, 7.124, 13.765], [-4.723, 6.282, 13.839], [-3.618, 10.951, 13.915], [-3.225, 4.678, 14.682], [-4.618, 8.417, 14.694], [1.61, 6.564, 14.85], [-2.376, 9.226, 15.076], [-0.966, 5.524, 15.216], [0.021, 1.863, 15.404], [0.801, 4.104, 16.018], [-0.53, 7.895, 15.988], [-5.62, 5.962, 15.979], [-3.004, 6.891, 16.45], [3.384, 5.083, 16.542], [-1.762, 3.255, 16.597], [-3.619, 4.662, 17.224], [-4.839, 8.271, 17.21], [1.513, 6.444, 17.324], [-2.109, 9.299, 17.67], [0.558, 2.015, 17.702], [-0.776, 5.675, 17.639], [0.226, 8.095, 18.576], [-4.81, 6.252, 18.52], [1.612, 4.382, 18.61], [-2.115, 7.222, 18.865], [-7.206, 5.434, 18.907], [-0.74, 3.643, 18.88], [-2.594, 5.006, 19.683], [-3.883, 8.61, 19.658], [-1.338, 1.422, 19.625], [-5.194, 4.159, 20.273], [1.284, 2.188, 20.298], [-0.051, 5.931, 20.228], [-3.443, 2.722, 21.103], [-4.451, 6.365, 20.992], [1.613, 4.417, 21.098], [-2.208, 7.185, 21.421], [-3.747, 10.744, 21.3], [-0.994, 3.536, 21.357], [-3.314, 4.747, 22.36], [-4.582, 8.395, 22.263], [1.731, 6.542, 22.193], [-2.326, 9.202, 22.685], [0.217, 1.905, 22.582], [-1.019, 5.575, 22.694], [-0.511, 7.836, 23.547], [-5.65, 5.996, 23.245], [0.81, 4.137, 23.415]]}}], "notes_on_the_results": {"notes": ["in 1 of its 2 cells the two crystals have mixed, so the interface isn't abrupt: the barrier there is that of the mixed layer found, and not of the contact's own crystal and face, and the interface energy includes the heat of that reaction, as far as this thin cell and short search let it go", "the search could add or remove atoms at the chemical potentials given, as if from a reservoir, and the interface energy includes what that gained; had the two crystals been their only source, with pure elements left over, the same cells would give 0.81 J/m², or less if those elements reacted in turn"]}, "run_times": ["structure search with the learned potential PET-MAD, 4 runs (102 to 200 atoms): 529 to 827 s each on 16 vCPUs (AMD EPYC, Intel Xeon).", "r²SCAN relaxation in our DFT code, 2 runs (116 to 151 atoms): 148 to 208 s each on 16 vCPUs (AMD EPYC).", "r²SCAN single point in our DFT code (116 atoms): 337 s on 16 vCPUs (AMD EPYC).", "r²SCAN single point in our DFT code (151 atoms): 248 s on 16 vCPUs (Intel Xeon)."]}